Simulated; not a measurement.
{"formula": "SrP5", "space_group": "P2_1", "property": "orbital make-up of the electronic states", "method": {"name": "r²SCAN, with Löwdin's projections of the states", "program": "our DFT code", "known_error": "In our tests on 61 crystals, our DFT code and VASP agreed within 0.05 eV on a centre and 1 point on a share nine times in ten, but another choice of orbitals often changes a share by 10 to 60% of itself, and typically moves a centre by 0.1 eV, or by 0.3 for an early metal's d and 0.7 for a metal's p."}, "notes": ["Our DFT code projects the states on free atoms' orbitals, made orthogonal by Löwdin's method, and our own script averages over energy, so counts and shares are approximate.", "A shell's centre is the mean energy of the middle 80% of its filled states, over all its element's atoms, and its marks are the means around their 10% and 90% points. Its count includes its share of the bonds, so a formally empty shell has one too.", "Energies are from the valence-band top, and states are counted down to −17 eV. A shell may have gaps between its marks, so its centre is a mean and needn't be a level. Weight in a distant band can pull a mark far out, and the centre too.", "The shares of the highest filled and the lowest empty state are means over any states that are degenerate with them. Those within 0.3 eV can differ, since a flatter band nearby can outweigh that state.", "The rest of the states lies in shells that aren't named, such as most elements' outer s, or in no orbital, as between the atoms. Most metals' empty p shells aren't projected on, so their neighbours' counts and shares take in part of that weight.", "The empty d shell of Sr is projected on for the shares, and not for the counts.", "The d shell of Sr is wide enough to take in part of the neighbours' states, so its weight in the filled states can be too high."], "structure": {"cell": {"a": 5.68, "b": 16.725, "c": 6.023, "beta": 103.34}, "sites": [["Sr", "2a", 0.0559, 0, -0.0093], ["Sr", "2a", 0.4009, 0.77, 0.9748], ["P", "2a", 0.1009, 0.1333, 0.3414], ["P", "2a", 0.1502, 0.8582, 0.3345], ["P", "2a", 0.1598, 0.2574, 0.2699], ["P", "2a", 0.1969, 0.3227, 0.5922], ["P", "2a", 0.2855, 0.623, 0.6565], ["P", "2a", 0.2958, 0.4384, 0.4621], ["P", "2a", 0.322, 0.6253, 0.2986], ["P", "2a", 0.3214, 0.0797, 0.664], ["P", "2a", 0.3433, 0.9266, 0.6233], ["P", "2a", 0.3812, 0.5024, 0.7855]], "relaxed_in": "r²SCAN", "starting_structure": "a calculated one from the Open Quantum Materials Database"}, "values": {"filled_shells": {"P 3p": {"electrons_per_atom": 3.6, "centre_eV": -3.58, "lower_mark_eV": -9.3, "upper_mark_eV": -0.7}}, "shares_within_0.3_eV_of_the_valence_band_top_percent": {"P 3p": 83, "Sr 4d": 9, "the rest": 9}, "shares_within_0.3_eV_of_the_conduction_band_bottom_percent": {"P 3p": 65, "Sr 4d": 15, "the rest": 20}, "shares_of_the_highest_filled_state_percent": {"P 3p": 85, "Sr 4d": 5, "the rest": 9}, "shares_of_the_lowest_empty_state_percent": {"P 3p": 63, "Sr 4d": 17, "the rest": 20}}, "ground_state": {"method": "r²SCAN", "program": "our DFT code", "energy_above_hull_meV_per_atom": 55, "magnetic_order": "none"}, "notes_on_the_results": {"notes": ["The remaining notes are on the crystal's structure and ground state.", "At its size, the gap in r²SCAN is typically 20 to 40% too narrow, by our tests, and can be under half the real one."]}, "run_times": {"this_property": ["Our DFT code, r²SCAN single point with density of states, 2 runs (24 atoms, 90 k-points, 400-point k-mesh for the density of states): 2.1 to 2.5 min each on 16 vCPUs (AMD EPYC).", "Of these, the runs added for the analysis of the shells (methods run: r²SCAN) used 40 vCPU-minutes.", "Of these, the runs added for the analysis of the band edges (methods run: r²SCAN) used 34 vCPU-minutes.", "A calculation may also rest on runs that weren't added for it."]}}